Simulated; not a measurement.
{"formula": "TlAgTe2", "space_group": "I-4m2", "property": "relaxed structure and ground state", "method": {"name": "LDA", "program": "dft", "in_general": "The crystal is relaxed with density functional theory in a plane-wave PAW code, using LDA, the local density approximation, with spin. DFT starts from a learned potential's guess (PET-MAD or PET-OMat) where that lies near the starting structure, and from the starting structure too where the guess goes far. A few collinear magnetic orders are tried wherever a moment survives, and the relaxation keeps the starting symmetry unless such an order lowers it. All this is at 0 K, for perfectly ordered crystals, without zero-point energy, spin–orbit coupling, a Hubbard U or long-range dispersion forces.", "caveats": ["Its PAW files were made for PBE, and in tests two programs' LDA formation energies typically differed by 0.01 eV per atom, and by 0.02 in oxides."]}, "caution": "Some of these results are doubtful; see the notes after them.", "structure": {"cell": {"a": 3.349, "c": 19.142}, "sites": [["Tl", "2a", 0, 0, 0], ["Ag", "2c", 0, 0.5, 0.25], ["Te", "4e", 0, 0, 0.3642]], "relaxed_in": "LDA", "starting_structure": "a calculated one from the Materials Project", "before_relaxation": {"space_group": "I-4m2", "cell": {"a": 3.569, "c": 19.01}, "sites": [["Tl", "2a", 0, 0, 0], ["Ag", "2c", 0, 0.5, 0.25], ["Te", "4e", 0, 0, 0.3653]]}}, "values": {"volume_Å3_per_atom": 26.84, "density_g_per_cm3": 8.78, "formation_energy_eV_per_atom": 0.016, "band_gap_eV": 0.0, "magnetic_order": "none"}, "notes_on_the_results": {"notes": ["Relaxed TlAgTe₂: space group I-4m2, 4 atoms in the primitive cell, 26.84 Å³ per atom, 8.78 g/cm³", "Neighbours: Tl has 4 Tl at 3.35 Å and 8 Te at 3.52 Å. Ag has 4 Te at 2.75 Å and 4 Ag at 3.35 Å. Te has 2 Ag at 2.75 Å (75° apart) and 4 Tl at 3.52 Å.", "Formation energy: 0.016 eV per atom, from hcp Tl (space group P6_3/mmc), fcc Ag (space group Fm-3m) and trigonal Te (space group P3_121).", "Magnetism: no moments. No lower state came from starting with parallel spins.", "Band gap (LDA): none, so it is a metal. The density of states at the Fermi level, averaged over about 0.1 eV, is 0.37 per eV per atom."], "on_the_method": {"caveats": ["This structure dates from 1964 and is doubtful: its published cell changes greatly when it is relaxed."]}}, "run_times": {"this_calculation": ["The learned potential PET-MAD, first guess at the structure, which DFT may not use (4 atoms): 10 s on 4 vCPUs (AMD EPYC).", "LDA single point, 4 runs (4 atoms): from 2 s (288 k-points, light settings) to 10 s (100 k-points, spin-polarised) on 4 vCPUs, summing to 26 s.", "LDA relaxation (4 atoms, 324 k-points, 14 steps): 39 s on 4 vCPUs (AMD EPYC).", "LDA relaxation (4 atoms, 2,048 k-points, 10 steps): 73 s on 16 vCPUs (Intel Xeon).", "LDA single point with band energies (4 atoms, 400 k-points, bands at 198 k-points): 9 s on 4 vCPUs (AMD EPYC).", "Together these used 25 vCPU-minutes."]}}